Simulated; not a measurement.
{"formula": "CsRb2Tl3Br6", "space_group": "C2/m", "property": "effective masses", "method": {"name": "r²SCAN+rVV10 without spin–orbit coupling or phonons, as the bare bands' conductivity masses, averaged over each edge's carriers at 300 K", "program": "The DFT code and BoltzTraP2 26.3.1", "known_error": "Without spin–orbit coupling, masses in compounds of Tl, Pb, Bi, Po or At can be far off, and in our tests on two lead chalcogenides were about four times the measured ones or more."}, "notes": ["A carrier's mass is the harmonic mean over directions.", "The distance to the next band is the least at one k-point, among the states within 0.1 eV of the edge.", "Spin–orbit coupling on its heavy atoms can change the masses markedly.", "Values are capped at 50 mₑ. A heavier mass is only rough, and the interpolation's noise can make it far too light.", "Coordinates of k are in the reciprocal axes of the conventional cell.", "The remaining notes are on the crystal's structure and ground state.", "Without spin–orbit coupling, the gap in r²SCAN+rVV10 of a halide of Tl or Pb is typically about 10% too narrow.", "With spin–orbit coupling a gap in r²SCAN+rVV10 is usually too narrow, so it needn't be nearer the real one than the gap without."], "values": {"electron_mass_mₑ": 0.47, "electron_masses_by_direction_mₑ": {"at 19° from [101]": 0.4, "along b": 0.41, "at 22° from [10−1]": 0.7}, "electron_density_of_states_mass_mₑ": 0.47, "effective_density_of_conduction_states_at_300_K_per_cm3": 8.1e+18, "conduction_bottom_at": "zone-boundary point k = (1, 0, −0.5)", "distance_to_the_next_conduction_band_eV": 0.56, "hole_mass_mₑ": 2.4, "hole_masses_by_direction_mₑ": {"along c": 1.5, "along b": 1.7, "normal to the bc plane": "over 50"}, "hole_density_of_states_mass_mₑ": 3.7, "effective_density_of_valence_states_at_300_K_per_cm3": 1.8e+20, "valence_top_at": "zone-boundary point k = (0.5, 0.5, −0.5)", "distance_to_the_next_valence_band_eV": 0.11}, "structure": {"cell": {"a": 20.854, "b": 4.802, "c": 9.601, "beta": 102.55}, "sites": [["Cs", "2a", 0, 0, 0], ["Rb", "4i", 0.3321, 0, 0.6604], ["Tl", "2c", 0, 0, 0.5], ["Tl", "4i", 0.3343, 0, 0.1649], ["Br", "4i", 0.1654, 0, 0.5929], ["Br", "4i", 0.1745, 0, 0.0882], ["Br", "4i", 0.4989, 0, 0.7329]], "relaxed_in": "r²SCAN+rVV10", "starting_structure": "a calculated one from the Alexandria database"}, "ground_state": {"method": "r²SCAN+rVV10", "program": "dft", "energy_above_hull_meV_per_atom": 34, "magnetic_order": "none"}, "notes_on_the_results": {"notes": ["Holes, whose edge lies at the zone-boundary point k = (0.5, 0.5, −0.5): 1.54 mₑ along c, 1.74 along b and 180 normal to the bc plane, with a harmonic mean of 2.44. Their density-of-states mass, with all bands and valleys, is 3.72 mₑ. At the edge's own wavevector, the next band lies 0.26 eV lower. Among the states within 0.1 eV of the edge, that vertical distance falls to about 0.11 eV."]}, "run_times": {"this_property": ["r²SCAN+rVV10 single point with band energies, 5 runs (12 atoms, 25 k-points): from 4 s (bands at 40 k-points) to 30 s (bands at 320 k-points) on 16 vCPUs, summing to 81 s.", "BoltzTraP2, band interpolation and Boltzmann transport (12 atoms, 4 bands, 398 irreducible k-points): 5 s on 4 vCPUs (AMD EPYC).", "Together these used 22 vCPU-minutes."]}}